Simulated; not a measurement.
{"formula": "MgScRhO4", "space_group": "Imma", "property": "Seebeck coefficient against doping and temperature", "of": {"carriers": "holes"}, "method": {"name": "Boltzmann equation at a constant relaxation time, on r²SCAN's bands with spin–orbit coupling", "program": "The DFT code and BoltzTraP2 26.3.1", "known_error": "In our only tests with gaps over 1 eV in r²SCAN, on three oxides and TiCoSb, whose gaps reach 2.2 eV, it fell short of all 14 measured coefficients, typically by a third."}, "notes": ["BoltzTraP2 interpolated the bands from 143 k-points that symmetry leaves distinct, and misses further points near the edges by about 1 meV.", "Each mass is that of one parabolic band with as many holes and the same conductivity or Seebeck coefficient.", "The values without an axis are for grains of all orientations side by side.", "While one sign of carrier conducts, the coefficient depends on how the relaxation time changes with energy, and not on its length. The second set of values has scattering in proportion to the density of states, which in doped crystals missed measurements by more, nearly always falling short, and sometimes had the wrong sign.", "Doping only moves the Fermi level in the static crystal's bands, which is crude at 10²¹ per cm³. Phonon drag and polarons are left out, and whether the crystal can be so doped or so heated isn't calculated.", "The remaining notes are on the crystal's structure and ground state.", "In our tests on compounds of Rh, Ir, Pd, Pt or Au with oxygen or a halogen, the gap in r²SCAN was typically 30 to 50% narrower than HSE06's, which may itself be too wide."], "caution": "Some of these results are doubtful; see the notes after them.", "structure": {"cell": {"a": 6.171, "b": 6.168, "c": 8.376}, "sites": [["Mg", "4e", 0, 0.25, 0.6334], ["Sc", "4c", 0.25, 0.25, 0.25], ["Rh", "4a", 0, 0, 0], ["O", "8h", 0, 0.0215, 0.2471], ["O", "8i", 0.2249, 0.25, 0.9969]], "relaxed_in": "r²SCAN", "starting_structure": "a calculated one from the Alexandria database"}, "values": {"net_doping_per_cm3": [1e+18, 1e+19, 1e+20, 1e+21], "seebeck_coefficient_microvolt_per_K": {"300 K": [575, 377, 190, 66], "600 K": [678, 480, 286, 128], "900 K": [737, 545, 349, 171]}, "seebeck_coefficient_with_scattering_by_density_of_states_microvolt_per_K": {"300 K": [518, 321, 140, 16], "600 K": [607, 409, 216, 50], "900 K": [645, 465, 269, 88]}, "seebeck_coefficient_by_axis_microvolt_per_K": {"a": {"300 K": [568, 371, 184, 57], "600 K": [665, 467, 273, 113], "900 K": [719, 530, 334, 158]}, "b": {"300 K": [578, 381, 194, 68], "600 K": [682, 484, 291, 131], "900 K": [743, 549, 354, 175]}, "c": {"300 K": [575, 378, 191, 68], "600 K": [680, 482, 289, 132], "900 K": [740, 548, 353, 174]}}, "conductivity_over_relaxation_time_1e18_per_ohm_m_s": {"300 K": [0.014, 0.14, 1.4, 12], "600 K": [0.013, 0.13, 1.2, 11], "900 K": [0.01, 0.1, 1.0, 9.0]}, "conductivity_over_relaxation_time_by_axis_1e18_per_ohm_m_s": {"a": {"300 K": [0.01, 0.1, 1.0, 7.4], "600 K": [0.0085, 0.085, 0.83, 6.5], "900 K": [0.0066, 0.066, 0.64, 5.3]}, "b": {"300 K": [0.018, 0.18, 1.8, 16], "600 K": [0.016, 0.16, 1.6, 14], "900 K": [0.014, 0.14, 1.4, 12]}, "c": {"300 K": [0.015, 0.15, 1.5, 12], "600 K": [0.013, 0.13, 1.3, 11], "900 K": [0.011, 0.11, 1.1, 9.6]}}, "undoped_seebeck_coefficient_microvolt_per_K": {"900 K": -468}, "undoped_seebeck_coefficient_with_scattering_by_density_of_states_microvolt_per_K": {"900 K": -671}, "undoped_seebeck_coefficient_by_axis_microvolt_per_K": {"a": {"900 K": -607}, "b": {"900 K": -358}, "c": {"900 K": -466}}, "undoped_conductivity_over_relaxation_time_1e18_per_ohm_m_s": {"900 K": 0.0014}, "undoped_conductivity_over_relaxation_time_by_axis_1e18_per_ohm_m_s": {"a": {"900 K": 0.0012}, "b": {"900 K": 0.0015}, "c": {"900 K": 0.0014}}, "undoped_carriers_of_each_sign_per_cm3": {"900 K": 3.3e+16}, "fermi_level_below_the_valence_band_top_eV": {"300 K": [-0.11, -0.05, 0.02, 0.17], "600 K": [-0.28, -0.16, -0.03, 0.14], "900 K": [-0.48, -0.3, -0.12, 0.09]}, "conductivity_mass_in_electron_masses": {"300 K": [1.9, 2.0, 2.0, 2.4], "600 K": [2.2, 2.2, 2.3, 2.6], "900 K": [2.7, 2.7, 2.7, 3.1]}, "seebeck_mass_in_electron_masses": {"300 K": [1.9, 1.9, 1.9, 2.3], "600 K": [2.1, 2.1, 2.1, 2.4], "900 K": [2.3, 2.3, 2.3, 2.5]}, "highest_power_factor_over_relaxation_time_1e10_W_per_m_K2_s": {"300 K": 5.5, "600 K": 17, "900 K": 26}, "doping_at_that_power_factor_per_cm3": {"300 K": 2e+20, "600 K": 1e+21, "900 K": 1e+21}, "seebeck_coefficient_at_that_power_factor_microvolt_per_K": {"300 K": 130, "600 K": 128, "900 K": 171}, "gap_of_these_bands_eV": 1.39}, "ground_state": {"method": "r²SCAN", "program": "dft", "energy_above_hull_meV_per_atom": 9, "magnetic_order": "none"}, "notes_on_the_results": {"notes": ["The bands have a gap of 1.39 eV, against a gap of 1.38 eV without spin–orbit coupling.", "Within 0.3 eV of their top, the valence bands have maxima at the zone-boundary point k = (0, 0, 1) (one valley) and at the zone-boundary point k = (0, 0, 1) (one valley, 0.20 eV lower). Here k is in the reciprocal axes of the conventional cell. Valleys with a barrier of under 15 meV between them count as one.", "At 900 K and light doping, the undoped crystal's own electrons and holes shrink the second set's values, which then hang on the gap.", "The undoped values hang on the gap, and the coefficient above all on the assumption that electrons and holes have the same relaxation time. At 900 K they hold only for a perfect crystal, since a real one's defects can outnumber so few carriers. At 300 and 600 K the gap is too wide for the sums to give them.", "The highest power factor is sought among the dopings of 10¹⁷ to 10²¹ per cm³ that give the coefficient the carriers' own sign, and leave the Fermi level within 0.5 eV of the gap. At 600 and 900 K it is still rising at one of those limits."]}, "run_times": {"this_property": ["r²SCAN+SOC single point with band energies, 3 runs (14 atoms, 4×4×4 k-mesh): from 11 s (bands at 27 k-points) to 19 s (bands at 94 k-points) on 16 vCPUs (AMD EPYC), summing to 42 s.", "BoltzTraP2, band interpolation and Boltzmann transport (14 atoms, 10 bands, 143 irreducible k-points): 10 s on 4 vCPUs (AMD EPYC).", "BoltzTraP2, band interpolation and search for valleys (14 atoms, 10 bands, 143 irreducible k-points): 4 s on 4 vCPUs (AMD EPYC).", "Together these used 12 vCPU-minutes."]}}